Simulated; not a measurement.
{"formula": "Ca4PdN2", "space_group": "Cmcm", "property": "point defect", "of": {"defect": "N vacancy"}, "method": {"name": "r²SCAN supercell at one k-point, searched from several starting structures in PBEsol, corrected for its size, and set against HSE06's band edges", "program": "VASP 6.6.1, with our DFT code for the band edges and the permittivity, and pydefect 0.10.1 for the correction", "known_error": "Seven anion vacancies' levels were 0.6 eV from measured ones on average; formation energies were 0.5 eV off for Schottky and Frenkel pairs, nearly all in halides, and a like calculation of neutral oxygen vacancies was 0.8 eV off."}, "notes": ["Charges from +3 to −1 were calculated, in a supercell of 70 atoms whose images lie 11.0 Å apart. There, at one mean-value k-point, away from Γ, VASP relaxed ten defect structures with PBEsol, and then, with r²SCAN, the best at each charge that the defect held. A relaxation stops, often at its first step in the second functional, once it is predicted to gain under 4 meV more in the first or 8 meV in the second, and that gain is counted. One that runs out of steps may have up to 50 meV left. The size correction (after Kumagai and Oba) uses a static permittivity of 20 to 34 by axis."], "caution": "Some of these results are doubtful; see the notes after them.", "values": {"host_band_gap_eV": 0.76, "stable_charges": [2, 1, 0], "further_charges_may_be_stable": true, "transition_levels": [{"charges": "+2/+1", "above_valence_band_eV": 0.32, "below_conduction_band_eV": 0.44}, {"charges": "+1/0", "above_valence_band_eV": null, "below_conduction_band_eV": null}], "formation_energy_with_fermi_level_at_valence_band_top_eV": {"+3": -0.38, "+2": -0.65, "+1": -0.33, "0": null}, "formation_energy_with_fermi_level_in_mid_gap_eV": 0.05, "growth_for_these_energies": {"favours_the_defect": "most", "chemical_potentials_from_elements_at_0_K_eV": {"N": -1.45}, "in_equilibrium_with": ["the phases into which the crystal would decompose, in its place", "solid Ca₂N from the Materials Project", "solid Ca₃N₂ from the Materials Project"]}, "unpaired_electrons": {"+2": 1, "+1": 0}, "capture_of_a_carrier": {"charge_before": 2, "captures": "electron", "zero_phonon_line_eV": 0.44, "relaxation_energy_eV": 0.1, "mean_phonon_energy_meV": null, "huang_rhys_factor": null, "classical_barrier_to_nonradiative_capture_eV": null, "emission_peak_if_radiative_eV": 0.34, "emission_width_at_300_K_eV": 0.17}}, "structure": {"cell": {"a": 3.675, "b": 12.082, "c": 12.311}, "sites": [["Ca", "4a", 0, 0, 0], ["Ca", "4c", 0, 0.4398, 0.25], ["Ca", "8f", 0, 0.2617, 0.5999], ["Pd", "4c", 0, 0.1223, 0.25], ["N", "8f", 0, 0.3637, 0.0697]], "relaxed_in": "r²SCAN", "starting_structure": "a calculated one from the Alexandria database"}, "ground_state": {"method": "r²SCAN", "program": "our DFT code", "energy_above_hull_meV_per_atom": 66, "magnetic_order": "none"}, "notes_on_the_results": {"notes": ["Aligned by the mean electrostatic potential, HSE06's valence-band top lies 0.01 eV below r²SCAN's, and its conduction-band bottom 0.02 eV above r²SCAN's, whose gap is 0.73 eV with the supercell's settings. Unless it is said below, a deep level stays put while those edges move, so its depth changes by that edge's shift.", "The level (+1/0) isn't settled: at a charge of 0, its electron might trap itself in so polar a crystal, and no distortion that would trap it was calculated. It isn't known whether the defect can turn negative.", "At a charge of +1, its 6 nearest Ca (at first 2.40 to 2.61 Å away) move about 0.2 Å outwards. At a charge of +2, with one unpaired electron, its 6 nearest Ca (at first 2.40 to 2.61 Å away) move about 0.25 Å outwards.", "These energies put the crystal 66 meV per atom above its competing phases of other formulas, so it is taken as level with them, which narrows the chemical potentials' range or fixes them.", "At a charge of +2 the defect can capture an electron from the conduction-band bottom, which frees 0.44 eV. The atoms then move, by 1.0 amu^½ Å in mass-weighted distance, and give 0.10 eV to phonons, so the emission peaks at 0.34 eV. Of that relaxation, 0.06 eV is the correction for the cell's size, mostly for the ions' polarisation beyond it. The motion and its forces are only those within the cell. They relax too little within the cell for the phonons' energy to be told from noise, but by a classical estimate the band is 0.17 eV wide at half its height at 300 K. As it came, that energy is 41 meV, for a Huang–Rhys factor of 2.4, which is only for information. The two states' parabolas cross 0.29 eV up, which is the classical barrier to capture without light. Any error in HSE06's gap passes into these energies. With so little relaxation the barrier can't be told from noise either. In our tests in GaN, this method's emission peaks were 0.15 to 0.9 eV too low.", "These further numbers aren't settled. With a calculated band mass of 0.61 free-electron masses, a hydrogen-like model would bind the electron at a charge of 0 by roughly 0.014 eV.", "These numbers aren't settled, and are only for information. With the Fermi level at the valence-band top, the formation energy came out at 0.42 eV or less at a charge of 0. A bound isn't a run's energy, but that of the next charge with a weakly bound carrier added.", "N₂ is taken as no richer than at 1000 K and 1 bar, and all else is at 0 K. With the Fermi level less than 0.33 eV above the valence-band top its energy is below zero, so it would form until it had pushed the Fermi level back. No growth is in equilibrium with so unstable a crystal. Its own atoms' chemical potentials are on average 0.07 eV higher than those that are used, and one element's may be many times that, which would shift the formation energies, but not the levels.", "At a charge of +3, where it isn't stable, the last carriers may be the band's own, which only so small a cell holds near the defect.", "The remaining notes are on the crystal's structure and ground state.", "At its size, the gap in r²SCAN is typically 20 to 40% too narrow, by our tests, and can be under half the real one."]}, "run_times": {"this_property": ["Our DFT code, r²SCAN single point (14 atoms, 40 k-points): 12 s on 4 vCPUs (Intel Xeon).", "Our DFT code, HSE06 single point with band energies (14 atoms, 96 k-points, bands at 3 k-points): 3.8 min on 16 vCPUs (AMD EPYC).", "Our DFT code, HSE06 single point (14 atoms, 96 k-points): 2.5 min on 16 vCPUs (Intel Xeon).", "Our DFT code, r²SCAN single point with band energies (14 atoms, 96 k-points, bands at 4 k-points): 19 s on 4 vCPUs (Intel Xeon).", "Our DFT code, r²SCAN DFPT Γ-point phonons, permittivity and Born charges with their ground state (14 atoms, 80 k-points, 270-point k-mesh for the density and further k-points of its own for the field's response): 3.0 min on 16 vCPUs (Intel Xeon).", "pydefect, finite-size charge corrections, 13 runs: 2 to 4 s each on 4 vCPUs, summing to 30 s.", "Its runs, timed or not, include those on the perfect crystal, and any on an element, but not those behind its hull of competing phases."]}}